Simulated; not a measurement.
{"formula": "TlBiMnF6", "space_group": "P-31c", "property": "magnetic ground state among collinear orders", "method": {"name": "r²SCAN+U (U = 1.7 eV on Mn)", "program": "dft", "known_error": "On oxides and halides with a U in our tests, it told rightly whether a magnet has a net moment or is an antiferromagnet in 158 of 184, missed measured ordered moments by 0.3 μB on average, and gave an order to 10 of 11 that really have none. Its competing phases and elements may have used any of our builds. Put on one zero, their energies agreed within 0.13 meV per atom in nine of ten, but about one magnetic run in fifty ended in another state."}, "notes": ["The moments are spins alone, and a site's is that within a sphere whose radius is about 0.4 of its atom's shortest bond.", "The values with spin–orbit coupling rest on a further run, with no atom moved and the spins started along c. All the others leave it out.", "In our tests on five chlorides and bromides, the gap in r²SCAN with a U was up to 1.5 eV too narrow. We have tested no fluoride, whose gap may be several eV too narrow.", "With spin–orbit coupling a gap in r²SCAN+U is usually too narrow, so it needn't be nearer the real one than the gap without."], "caution": "Some of these results are doubtful; see the notes after them.", "structure": {"cell": {"a": 6.008, "c": 11.139}, "sites": [["Tl", "2b", 0, 0, 0], ["Bi", "2c", "1/3", "2/3", 0.25], ["Mn", "2d", "2/3", "1/3", 0.25], ["F", "12i", 0.0179, 0.3878, 0.6473]], "relaxed_in": "r²SCAN+U (U = 1.7 eV on Mn)", "starting_structure": "a calculated one from the Alexandria database"}, "values": {"magnetic_order": "ferromagnetic", "kind_of_order_is_decided_in_this_method": false, "net_moment_μB_per_formula_unit": 5.0, "magnetisation_T": 0.33, "site_moments_μB": {"Mn": 4.27}, "with_spin_orbit": {"sizes_of_spin_moments_μB": {"Mn": 4.27}, "net_spin_moment_μB_per_formula_unit": 5.0}, "without_it_on_the_same_k_points": {"sizes_of_spin_moments_μB": {"Mn": 4.27}, "net_spin_moment_μB_per_formula_unit": 5.0}, "list_of_orders": [{"order": "spins opposed in 2/3 of the Mn–Mn pairs at 6.01 Å and 1/3 at 6.56 Å", "energy_meV_per_magnetic_atom": -0.3}, {"order": "spins opposed in 2/3 of the Mn–Mn pairs at 6.01 Å and half at 6.56 Å", "energy_meV_per_magnetic_atom": -0.2}, {"order": "spins opposed in 2/3 of the Mn–Mn pairs at 6.01 Å and 2/3 at 6.56 Å", "energy_meV_per_magnetic_atom": -0.2}, {"order": "spins opposed in none of the Mn–Mn pairs at 6.01 Å and all at 6.56 Å", "energy_meV_per_magnetic_atom": 0.0}, {"order": "parallel spins", "energy_meV_per_magnetic_atom": 0}]}, "ground_state": {"method": "r²SCAN+U", "program": "dft", "energy_above_hull_meV_per_atom": 94}, "notes_on_the_results": {"notes": ["By their coarse meshes of k-points, the list's energies can be several meV off.", "The lowest orders that were compared lie within 1 meV per magnetic atom of each other, so in this method the crystal would order only below about 10 K, if at all, unless other pairs of spins couple more strongly.", "The magnetic order is undecided, since the lowest states are too close to rank with confidence. One of them has opposed spins and no net moment, and the values are for another.", "No state is clearly lower than this one, of those found from six collinear starts. The list's distances and energies, per Mn, are from rougher runs with fewer k-points, on the structure relaxed from parallel spins. With the full k-points, and relaxed only where that promised a gain, the best other state lies 0.3 meV per Mn lower. That is so slight that parallel spins are shown by convention. The gap depends on the order: in r²SCAN+U and on the same k-points, another state, with opposed spins and no net moment, has a gap that is 0.15 eV wider. The list leaves out further states, from 0.0 up."]}}